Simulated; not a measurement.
{"formula": "NiRuP6", "space_group": "C2/m", "property": "Bader charges", "method": {"name": "r²SCAN, with Bader's analysis of the density", "program": "our DFT code", "known_error": "In our tests on over 100 crystals, our DFT code's and VASP's mean charges of an element differed by 0.01 e in the median, and by about 0.3 e at most, in perchlorates, where our DFT code's match a calculation with all the electrons."}, "notes": ["Sites are numbered by element in the order of the structure's list, and are given only where an element's atoms differ by 0.05 e or more.", "A Bader charge is not an oxidation state: in a salt it's usually smaller, and in an alloy it also counts how the atoms share the space.", "Our own script averages the atoms' charges, and gives any maximum of the density on a bond between two like atoms of a non-metal or metalloid to those atoms.", "Electrons between the atoms, as in an electride, count as an atom's unless the density has a maximum there."], "structure": {"cell": {"a": 11.104, "b": 7.934, "c": 7.903, "beta": 134.6}, "sites": [["Ni", "4e", 0.25, 0.25, 0], ["Ru", "4f", 0.25, 0.25, 0.5], ["P", "4i", 0.146, 0, 0.2856], ["P", "4i", 0.1471, 0, 0.0033], ["P", "8j", 0.0017, 0.3581, 0.8545], ["P", "8j", 0.1419, 0.1469, 0.6452]], "relaxed_in": "r²SCAN", "starting_structure": "a calculated one from the Alexandria database"}, "values": {"mean_charges_e": {"Ni": 0.21, "Ru": 0.14, "P": -0.06}, "charges_of_unlike_sites_e": {"P1": -0.03, "P2": -0.09, "P3": -0.06, "P4": -0.06}, "mean_basin_volumes_Å3": {"Ni": 11.0, "Ru": 15.2, "P": 16.2}}, "ground_state": {"method": "r²SCAN", "program": "our DFT code", "energy_above_hull_meV_per_atom": 31, "magnetic_order": "none"}, "run_times": {"this_property": ["Our DFT code, r²SCAN single point with Bader charges (16 atoms, 392 k-points): 31 s on 16 vCPUs (AMD EPYC)."]}}